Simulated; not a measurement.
{"subject": "Segregation of F as an interstitial to the metastable form of the Σ5 (310)[001] symmetric tilt boundary of CuAl2 (θ phase)", "series": ["Guests as interstitials at the metastable form of the Σ5 (310)[001] symmetric tilt boundary of CuAl2 (θ phase), in which the guest changes", "F as an interstitial at the grain boundaries of CuAl2 (θ phase), in which the boundary changes"], "method": "Plane-wave PAW r²SCAN, at a cutoff of 570 eV, with no spin–orbit coupling, zero-point energy or entropy. The periodic cell has 168 sites and one guest for every 0.91 nm² of the boundary, 9.6 Å from its images. Its size is fixed, and its second boundary, whose atoms are held, is 13.4 Å away. The learned potential PET-MAD proposed forms at the boundary from 66 starts. r²SCAN relaxed 6 of those forms, mostly the likeliest to be lowest. The perfect crystal, in a cell of 96 sites, was searched likewise. The potential also started the guest on the host's sites, with that atom pushed into a hole or onto the face, and in further holes. Forms that DFT found lower from those are included. Throughout, the perfect crystal included, the guest is an added atom. It may prefer another sort of site, which isn't compared here. A guest beside a vacancy wasn't tried, and a large one may lie lower there. Relaxations ran to 0.015 eV/Å, looser than the program's default, on 4 k-points with a Gaussian smearing of 0.25 eV. Each energy is a single point on 23 k-points, at a smearing of 0.15 eV, with a search for lower electronic states, extrapolated to no smearing. In those the program solves a few k-points and interpolates to the rest, which isn't its default, and the search's trials take a coarser mesh. The other cells' meshes are about as dense. The other methods are such single points on r²SCAN's lowest structures, scaled to their own volume of CuAl2: PBEsol (510 eV, lengths × 1.0011) and RPBE (510 eV, lengths × 1.0199). Neighbours are an element's atoms up to 1.25 times as far as its nearest. A Bader charge is left out where the program warned that the basins are ill-defined. A segregation energy is a form's energy less that of the guest's lowest form in the perfect crystal, so a negative one means that the boundary binds it. Whether the guest would dissolve or precipitate isn't tested.", "known_errors": "In our tests on 6 cases in conducting compounds, twice the area moved the lowest segregation energy by 0.03 eV on average (3% of the mean size, and at most 0.05 eV), and the change in the work of separation by 0.02 eV on average (2% of the mean size, and at most 0.03 eV). Harder searches on other potentials found a form over 0.05 eV lower, in the bulk or at the boundary, in 1 of 20 random cases, and on the faces in 1 of 20. The wider cells were of NiAl, RuAl and TiN, the searches were in those, ZrN and TaN, and neither had a silicide or an antisite. An added guest in a conducting compound has many forms. ", "lab_check": "Too few measurements could be compared to pass or fail our segregation energies in conducting compounds. Against the only one, a loosely measured free energy in NiAl, r²SCAN bound the guest too strongly, by 438% of the measured size.", "clean_boundary": {"method": "r²SCAN", "crystal": "θ phase", "sigma": 5, "disorientation_deg": 36.87, "energy_J_m2": 0.562, "excess_volume_A": 0.13, "work_of_separation_J_m2": 2.14, "roomiest_hole_radius_A": 2.15, "roomiest_hole_radius_in_the_bulk_A": 1.85, "repeat_in_coincidence_cells": 1, "found_by": "A search of 3,098 trials on interatomic potentials, ranked by the learned PET-MAD, varied the grains' slide, the boundary's number of atoms and its repeat, at the crystal's composition. r²SCAN relaxed the lowest candidates, and this is the lowest of those that ended soundly, or the simplest that ties with it. "}, "in_the_perfect_crystal": [{"form": "interstitial", "r²SCAN": {"nearest_site_of_the_clean_cell_A": 1.35, "guest_to_neighbours_A": {"Al": [1.77, 1.77]}, "guest_Voronoi_volume_A3": 12.7, "largest_move_of_the_host_A": 0.42, "guest_Bader_charge_e": -1.06}}, {"form": "interstitial", "r²SCAN": {"nearest_site_of_the_clean_cell_A": 1.43, "guest_to_neighbours_A": {"Al": [1.81, 1.81], "Cu": [2.35, 2.35]}, "guest_Voronoi_volume_A3": 11.2, "largest_move_of_the_host_A": 0.38, "guest_Bader_charge_e": -1.05, "above_the_lowest_eV": 1.2}}], "at_the_boundary": [{"form": "interstitial, 0.3 Å from the plane", "such_places_per_nm2": 2.2, "r²SCAN": {"nearest_site_of_the_clean_cell_A": 1.35, "guest_to_neighbours_A": {"Al": [1.79, 1.86]}, "guest_Voronoi_volume_A3": 15.4, "largest_move_of_the_host_A": 0.45, "segregation_energy_eV": -0.78}}, {"form": "interstitial, 1.3 Å from the plane", "such_places_per_nm2": 2.2, "r²SCAN": {"nearest_site_of_the_clean_cell_A": 0.95, "guest_to_neighbours_A": {"Al": [1.79, 1.81]}, "guest_Voronoi_volume_A3": 16.0, "largest_move_of_the_host_A": 0.94, "segregation_energy_eV": -0.58}}, {"form": "interstitial, on the plane", "such_places_per_nm2": 4.39, "r²SCAN": {"nearest_site_of_the_clean_cell_A": 1.5, "guest_to_neighbours_A": {"Al": [1.81, 1.84]}, "guest_Voronoi_volume_A3": 15.4, "largest_move_of_the_host_A": 0.61, "guest_Bader_charge_e": -1.05, "segregation_energy_eV": -0.29}}, {"form": "interstitial, 3.5 Å from the plane", "such_places_per_nm2": 2.2, "r²SCAN": {"nearest_site_of_the_clean_cell_A": 1.34, "guest_to_neighbours_A": {"Al": [1.77, 1.78]}, "guest_Voronoi_volume_A3": 13.4, "largest_move_of_the_host_A": 0.44, "segregation_energy_eV": -0.13}}, {"form": "interstitial, 0.6 Å from the plane", "such_places_per_nm2": 4.39, "r²SCAN": {"nearest_site_of_the_clean_cell_A": 1.1, "guest_to_neighbours_A": {"Al": [1.83, 1.89]}, "guest_Voronoi_volume_A3": 14.2, "largest_move_of_the_host_A": 1.07, "segregation_energy_eV": -0.13}}, {"form": "interstitial, 1.2 Å from the plane", "such_places_per_nm2": 4.39, "r²SCAN": {"nearest_site_of_the_clean_cell_A": 1.65, "guest_to_neighbours_A": {"Al": [1.85, 1.91]}, "guest_Voronoi_volume_A3": 15.8, "largest_move_of_the_host_A": 1.5, "segregation_energy_eV": 0.01}}], "lowest_form": {"segregation_energy_eV": {"r²SCAN": -0.78, "PBEsol": -0.68, "RPBE": -0.66}, "agreement": "The methods agree on the sign. In r²SCAN, PBEsol and RPBE the boundary binds the guest. They span 0.12 eV, or 15% of the largest."}, "cohesion": {"method": "The cell is parted at the weakest cut that was found for the clean boundary (others may be as weak) by 13 Å of vacuum, with a dipole correction, and relaxed. The change in the work of separation is the guest's energy on the faces less that in its lowest form at the boundary (Rice and Wang's measure), so a positive one strengthens it and a negative one embrittles it. This is ideal brittle parting, with no plasticity, and it matters only as far as the guest gathers there. r²SCAN relaxed 6 of the potential's forms on the faces.", "lab_check": "Too few measurements could be compared to pass or fail our changes to cohesion in conducting compounds. r²SCAN had the right sign for 0 of 2 guests that mechanical tests find to strengthen NiAl's boundaries, or for 2 of 2 with the guest left where the cut finds it. No other compound was checked.", "with_the_guest_in_its_lowest_form_on_or_just_under_either_face": {"form": "added, 0.8 Å beyond the outermost plane of a face that ends in Al and Cu, with an atom of Al pushed out of its site", "r²SCAN": {"site_without_the_guest": {"neighbours": "2 Cu at a mean 2.58 Å and 4 Al at a mean 2.71 Å"}, "guest_to_the_pushed_atom_A": 3.91, "guest_off_that_site_A": 1.95, "guest_to_neighbours_A": {"Al": [1.86, 1.87]}, "largest_move_of_the_host_but_for_the_pushed_atom_A": 0.19, "guest_Bader_charge_e": -0.99, "change_in_work_function_eV": -0.16, "segregation_energy_eV": -1.62}, "change_in_work_of_separation_eV_per_guest": {"r²SCAN": -0.84, "PBEsol": -0.91, "RPBE": -0.93}, "at_this_coverage": {"r²SCAN": {"J_m2": -0.15, "percent_of_the_clean_work": -6.9}}, "agreement": "The methods agree on the sign. In r²SCAN, PBEsol and RPBE it lowers the work of separation of the boundary. They span 0.09 eV, or 10% of the largest."}, "with_the_guest_left_where_that_cut_finds_it": {"form": "added, 1.7 Å beyond the outermost plane of a face that ends in Al and Cu", "r²SCAN": {"guest_to_neighbours_A": {"Al": [1.67]}, "largest_move_of_the_host_A": 0.87, "guest_Bader_charge_e": -0.92, "change_in_work_function_eV": 0.47, "segregation_energy_eV": -1.12}, "change_in_work_of_separation_eV_per_guest": {"r²SCAN": -0.34, "PBEsol": -0.58, "RPBE": -0.64}, "at_this_coverage": {"r²SCAN": {"J_m2": -0.06, "percent_of_the_clean_work": -2.8}}, "agreement": "The methods agree on the sign. In r²SCAN, PBEsol and RPBE it lowers the work of this parting, which isn't the easiest. They span 0.30 eV, or 47% of the largest."}}, "structure": {"about": "The lowest form at the boundary, relaxed in r²SCAN, in Å, from the guest outwards. The boundary is normal to z.", "cell": [[9.599, 0.0, 0.0], [-2.4, 9.489, 0.0], [0.0, 0.0, 26.826]], "atoms": "F 0.00 0.00 0.00; Al 0.00 -1.40 1.12; Al 0.00 1.84 -0.25; Al 2.52 0.83 -1.07; Al -2.53 0.81 -1.07; Al 0.01 0.43 -2.96; Al -2.51 0.81 1.66; Al 2.51 0.82 1.66; Cu -1.18 -3.01 -0.53; Cu 1.18 -3.01 -0.52; Al 0.00 1.47 3.18; Cu -1.20 -0.73 3.25; Cu 1.22 -0.73 3.24; Al 2.41 -1.52 -2.17; Cu -1.22 2.97 1.59; Cu 1.22 2.97 1.59; Al -2.40 -1.54 -2.18; Cu -1.20 2.54 -2.40; Cu 1.20 2.56 -2.40; Al -2.46 -2.34 1.72; Al 2.46 -2.37 1.73; Al 0.01 -2.83 -2.77; Al 0.01 -4.18 1.56; Al 0.01 4.67 0.43; Cu -1.20 -1.20 -4.37; Cu 1.21 -1.21 -4.37; Cu -3.63 -2.94 -0.51; Al -2.40 3.97 -0.75; Cu 3.63 -2.95 -0.51; Al 2.40 4.01 -0.76; Al 0.01 -2.89 3.80; Al -2.45 1.06 -4.13; Al 2.46 1.07 -4.12; Cu -3.60 -0.73 3.30; Cu 3.61 -0.74 3.29; Al 4.80 -0.99 0.87; Cu -3.59 3.06 1.65; Cu 3.58 3.07 1.65; Cu -3.61 2.60 -2.43; Cu 3.61 2.61 -2.42; Al -4.80 1.79 -0.14; Al 0.01 2.87 -4.67; Al -4.80 0.31 -2.69; Al -2.38 0.86 4.93; Al 2.41 0.85 4.93; Al 0.02 -0.45 5.56; Al -2.39 3.30 3.85; Al 2.40 3.31 3.84; Al 0.01 4.68 3.17; Al -2.39 -4.59 -2.29; Al 2.40 -4.62 -2.28; Cu -3.60 -1.20 -4.37; Cu 3.61 -1.20 -4.36; Al 0.02 0.44 -5.88; Al -4.80 1.50 3.20; Al -2.38 -2.24 5.00; Al 2.40 -2.24 5.00; Al -2.39 -4.74 3.17; Al 0.02 2.74 5.58; Al 4.80 -2.84 -2.78; Al -2.40 -3.40 -4.67; Al 2.41 -3.42 -4.65; Al -2.38 4.23 -3.99; Al 2.40 4.23 -3.99; Al 4.79 -4.12 1.55; Al 0.01 -2.75 -6.00; Al -4.81 4.67 0.41; Al 4.81 -2.88 3.81; Al -2.39 -0.97 -6.60; Al 2.42 -0.98 -6.59; Cu -1.18 -4.50 5.35; Cu 1.22 -4.51 5.34; Al -4.79 2.87 -4.67; Al -2.39 2.28 -6.50; Al 2.42 2.28 -6.50; Cu -1.17 1.18 7.19; Cu 1.23 1.17 7.18; Al 4.82 -0.44 5.58; Al 0.03 -2.84 6.83; Al -4.79 0.45 -5.87; Cu -1.19 4.51 -6.24; Cu 1.21 4.50 -6.24; Al -4.78 2.74 5.59; Al -2.36 -1.06 7.42; Cu -3.58 -4.51 5.35; Cu 3.61 -4.50 5.34; Al 2.43 -1.06 7.41; Al -2.37 3.41 6.95; Al 2.41 3.41 6.95; Cu -3.57 1.18 7.19; Cu 3.63 1.18 7.19; Al 4.81 -2.75 -6.00; Cu -1.18 0.69 -8.08; Cu 1.22 0.69 -8.09; Al 0.02 2.94 -7.85; Cu -3.59 4.51 -6.24; Cu 3.61 4.51 -6.25; Al 0.03 -1.58 -8.43; Al 0.04 -0.40 8.76; Al 4.83 -2.84 6.83; Cu -3.58 0.69 -8.09; Al -2.37 -3.36 -7.86; Al 2.43 -3.37 -7.86; Cu 3.62 0.68 -8.09; Al -2.37 -4.26 7.57; Al 2.43 -4.26 7.56; Al 0.04 2.82 8.77; Cu -1.17 -2.61 9.05; Cu 1.24 -2.61 9.05; Al -4.78 2.94 -7.84; Al 0.03 -4.67 -8.51; Al 4.83 -1.58 -8.43; Al -2.36 1.47 9.44; Al 2.44 1.48 9.44; Al -2.37 -0.94 -9.62; Al 2.43 -0.94 -9.62; Al 4.83 -0.40 8.76; Cu -3.56 -2.61 9.05; Cu 3.63 -2.61 9.05; Al -2.37 2.36 -9.59; Al 2.43 2.36 -9.59; Al 0.03 0.95 -10.27; Al -4.76 2.82 8.77; Al -2.36 4.63 9.33; Cu -1.16 -3.08 -10.17; Cu 1.24 -3.09 -10.16; Al 2.44 4.63 9.33; Al 4.82 -4.67 -8.51; Al -2.36 -0.96 10.63; Al 2.44 -0.96 10.63; Al 0.04 4.19 -10.25; Al 0.04 0.80 11.11; Cu -3.56 -3.08 -10.16; Cu 3.64 -3.08 -10.17; Al -4.77 0.95 -10.27; Al 0.04 -2.24 11.21; Cu -1.15 3.12 11.03; Cu 1.24 3.12 11.04; Al -2.36 -4.10 10.73; Al 2.44 -4.10 10.74; Al 0.04 -1.47 -11.72; Cu -3.56 3.12 11.04; Cu 3.65 3.12 11.04; Al -4.76 4.19 -10.25; Al -4.75 0.80 11.11; Al -2.36 0.30 -11.88; Al 2.44 0.30 -11.88; Cu -1.18 2.65 -11.80; Cu 1.26 2.65 -11.80; Al 4.84 -2.24 11.21; Cu -3.54 2.65 -11.80; Cu 3.62 2.65 -11.80; Al 0.04 -4.61 -11.78; Al 4.84 -1.47 -11.72; Al -2.36 1.66 12.64; Al 2.44 1.66 12.64; Cu -1.18 -0.87 12.90; Cu 1.27 -0.87 12.90; Al -2.36 -2.79 -12.53; Al 2.44 -2.79 -12.53; Al 0.04 1.02 -13.03; Al 0.04 -4.56 12.35; Cu -3.53 -0.87 12.90; Cu 3.62 -0.87 12.90; Al 4.84 -4.61 -11.78; Al 0.04 4.02 13.29; Al -4.76 1.02 -13.03; Al 4.84 -4.56 12.35; Al -4.76 4.02 13.29"}, "run_times": ["relaxations with the learned potential PET-MAD, which propose the guest's sites, 4 runs (96 to 168 atoms): 138 to 562 s each on 16 vCPUs (AMD EPYC, Intel Xeon).", "r²SCAN relaxation, 15 runs (96 to 169 atoms): 118 to 436 s each on 8 vCPUs (AMD EPYC, Intel Xeon).", "r²SCAN single point, with a search for lower electronic states, in the DFT code, 3 runs (96 to 97 atoms): 535 to 624 s each on 8 vCPUs (AMD EPYC).", "PBEsol stresses of the perfect crystal, for its lattice, in the DFT code (6 atoms): 51 s on 16 vCPUs (AMD EPYC).", "PBEsol single point, with a search for lower electronic states, in the DFT code, 2 runs (96 to 97 atoms): 182 to 199 s each on 8 vCPUs (AMD EPYC).", "RPBE stresses of the perfect crystal, for its lattice, in the DFT code (6 atoms): 49 s on 16 vCPUs (AMD EPYC).", "RPBE single point, with a search for lower electronic states, in the DFT code, 2 runs (96 to 97 atoms): 186 to 209 s each on 8 vCPUs (AMD EPYC).", "r²SCAN single point, with a search for lower electronic states, in the DFT code, 7 runs (168 to 169 atoms): 621 to 1,032 s each on 16 vCPUs (AMD EPYC).", "PBEsol single point, with a search for lower electronic states, in the DFT code, 2 runs (168 to 169 atoms): 367 to 514 s each on 16 vCPUs (AMD EPYC).", "RPBE single point, with a search for lower electronic states, in the DFT code, 2 runs (168 to 169 atoms): 547 to 767 s each on 16 vCPUs (AMD EPYC, Intel Xeon).", "r²SCAN relaxation, 5 runs (168 to 169 atoms): 252 to 348 s each on 16 vCPUs (AMD EPYC, Intel Xeon).", "r²SCAN relaxation, 3 runs (168 to 169 atoms): 14 to 23 s each on one H200.", "r²SCAN single point, with a search for lower electronic states, in the DFT code, 3 runs (168 to 169 atoms): 58 to 61 s each on one H200.", "r²SCAN relaxation, 3 runs (168 to 169 atoms): 14 to 15 s each on one H100.", "r²SCAN single point, with a search for lower electronic states, in the DFT code (169 atoms): 56 s on one H100.", "PBEsol single point, with a search for lower electronic states, in the DFT code (169 atoms): 36 s on one H100.", "PBEsol single point, with a search for lower electronic states, in the DFT code, 2 runs (168 to 169 atoms): 33 to 34 s each on one H200.", "RPBE single point, with a search for lower electronic states, in the DFT code (169 atoms): 33 s on one H100.", "RPBE single point, with a search for lower electronic states, in the DFT code, 2 runs (168 to 169 atoms): 35 s each on one H200."]}